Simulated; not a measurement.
{"material": "amorphous Be₀.₆Y₀.₄O₁.₂ on GaN", "family": "amorphous insulators on GaN and silicon carbide", "design": {"channel": "GaN", "host": "Be", "guest": "Y", "share": 0.4, "nitrogen": 0}, "what": "one periodic stack of amorphous Be₀.₆Y₀.₄O₁.₂ and GaN(0001), with two interfaces", "formula": "Be36Ga120Y24H18N120O81", "method": "Quenched from the melt with the learned potential PET-MAD, and partly relaxed in r²SCAN with the channel's inner planes held. The barriers use this stack's line-up, HSE06 edges for the channel, and dielectric-dependent PBE0 edges for the vibrating glass. The channel is two mirrored halves, whose backs are capped with hydrogen and face each other across a gap.", "check_against_measurements": {"summary": "Barriers for holes were compared with 18 photoemission values from three groups, mostly of simple oxides on GaN. A change of insulator within one group's values was 0.63 eV off, against 1.03 eV for predicting no change, but among the metal oxides alone it was hardly better than predicting no change. Barriers for electrons failed the same check (1.6 eV off, no better than no change), and oxynitrides, the interface's own dipole and the other properties are unchecked.", "properties": {"barrier for holes": {"bar": "missed, with an error in a change of 0.63 eV, where 0.5 was allowed and predicting no change gives 1.03", "least_change_taken_as_resolved": "0.65 eV"}}, "failed": {"barrier for electrons": "an error in a change of 1.63 eV, against a bar of 0.50 and 1.60 for predicting no change"}}, "known_limit": "Against 12 measured cases on GaN and SiC, ten of this method's conduction edges were within about 0.8 eV, as often high as low. MgO's was about 3 eV too low, and that of an oxide of Al and Ti 1.5 eV too high. So a change in the barrier for electrons between insulators was no better than predicting none.", "caveats": ["By our own rule, a cell is partly crystallised if its cations' strongest Bragg peak is over half a perfect crystal's. Glassy ones have 0.15 to 0.4 of it, and some lie between.", "The hybrid's gaps of these glasses can miss those of real films by about 2 eV either way. Silica's is 9.9 eV against a measured 8.9 (Afanas'ev and Stesmans, 2000), and MgO's barriers on GaN are 2.3 eV for holes and 0.1 for electrons, against a measured 1.2 and 2.8 (Supardan and colleagues, 2019)."], "quench_ps": 13.8, "partly_crystallised": false, "strongest_bragg_peak_of_the_cations": 0.139, "barriers_ev": {"electrons": 2.281, "holes": 1.277}, "r2scan_gap_at_one_k_point_ev": 2.341, "largest_force_left_ev_angstrom": 0.063, "structure_from_learned_potential": {"lattice_angstrom": [[9.567, 5.524, 0.0], [-9.567, 5.524, 0.0], [0.0, 0.0, 45.823]], "sites_fractional": [["Ga", 0.9975, 0.4944, 0.6124], ["Ga", 0.1675, 0.8324, 0.613], ["Ga", 0.0084, 0.0047, 0.6126], ["Ga", 0.165, 0.3338, 0.611], ["Ga", 0.3346, 0.665, 0.6085], ["Ga", 0.3388, 0.1747, 0.6143], ["Ga", 0.4995, 0.5106, 0.6125], ["Ga", 0.6758, 0.843, 0.6134], ["Ga", 0.4966, 0.0015, 0.6168], ["Ga", 0.6676, 0.3363, 0.6113], ["Ga", 0.8363, 0.6721, 0.6107], ["Ga", 0.8316, 0.1658, 0.6089], ["N", 0.1659, 0.6633, 0.5989], ["N", 0.3342, 0.0031, 0.6], ["N", 0.172, 0.1708, 0.5985], ["N", 0.3306, 0.4998, 0.5964], ["N", 0.5017, 0.8369, 0.601], ["N", 0.5033, 0.3434, 0.5991], ["N", 0.669, 0.6736, 0.5984], ["N", 0.8404, 0.0028, 0.5974], ["N", 0.6593, 0.163, 0.5982], ["N", 0.8363, 0.5038, 0.5981], ["N", 0.0054, 0.8364, 0.5978], ["N", 0.9992, 0.3325, 0.5968], ["Ga", 0.1656, 0.6661, 0.5555], ["Ga", 0.334, 0.0009, 0.5568], ["Ga", 0.1675, 0.1667, 0.5559], ["Ga", 0.333, 0.4992, 0.5545], ["Ga", 0.5015, 0.8356, 0.5562], ["Ga", 0.5, 0.3345, 0.5561], ["Ga", 0.6668, 0.6675, 0.5558], ["Ga", 0.8348, 0.9999, 0.5553], ["Ga", 0.6645, 0.1655, 0.5557], ["Ga", 0.8338, 0.5005, 0.5555], ["Ga", 0.0011, 0.8342, 0.5556], ["Ga", 0.0003, 0.3335, 0.5549], ["N", 0.0, 0.5, 0.5417], ["N", 0.1667, 0.8333, 0.5417], ["N", 0.0, 0.0, 0.5417], ["N", 0.1667, 0.3333, 0.5417], ["N", 0.3333, 0.6667, 0.5417], ["N", 0.3333, 0.1667, 0.5417], ["N", 0.5, 0.5, 0.5417], ["N", 0.6667, 0.8333, 0.5417], ["N", 0.5, 0.0, 0.5417], ["N", 0.6667, 0.3333, 0.5417], ["N", 0.8333, 0.6667, 0.5417], ["N", 0.8333, 0.1667, 0.5417], ["Ga", 0.0, 0.5, 0.4989], ["Ga", 0.1667, 0.8333, 0.4989], ["Ga", 0.0, 0.0, 0.4989], ["Ga", 0.1667, 0.3333, 0.4989], ["Ga", 0.3333, 0.6667, 0.4989], ["Ga", 0.3333, 0.1667, 0.4989], ["Ga", 0.5, 0.5, 0.4989], ["Ga", 0.6667, 0.8333, 0.4989], ["Ga", 0.5, 0.0, 0.4989], ["Ga", 0.6667, 0.3333, 0.4989], ["Ga", 0.8333, 0.6667, 0.4989], ["Ga", 0.8333, 0.1667, 0.4989], ["N", 0.1667, 0.6667, 0.485], ["N", 0.3333, 1.0, 0.485], ["N", 0.1667, 0.1667, 0.485], ["N", 0.3333, 0.5, 0.485], ["N", 0.5, 0.8333, 0.485], ["N", 0.5, 0.3333, 0.485], ["N", 0.6667, 0.6667, 0.485], ["N", 0.8333, 1.0, 0.485], ["N", 0.6667, 0.1667, 0.485], ["N", 0.8333, 0.5, 0.485], ["N", 0.0, 0.8333, 0.485], ["N", 1.0, 0.3333, 0.485], ["Ga", 0.1667, 0.6667, 0.4423], ["Ga", 0.3333, 1.0, 0.4423], ["Ga", 0.1667, 0.1667, 0.4423], ["Ga", 0.3333, 0.5, 0.4423], ["Ga", 0.5, 0.8333, 0.4423], ["Ga", 0.5, 0.3333, 0.4423], ["Ga", 0.6667, 0.6667, 0.4423], ["Ga", 0.8333, 1.0, 0.4423], ["Ga", 0.6667, 0.1667, 0.4423], ["Ga", 0.8333, 0.5, 0.4423], ["Ga", 0.0, 0.8333, 0.4423], ["Ga", 1.0, 0.3333, 0.4423], ["N", 0.0, 0.5, 0.4283], ["N", 0.1667, 0.8333, 0.4283], ["N", 0.0, 0.0, 0.4283], ["N", 0.1667, 0.3333, 0.4283], ["N", 0.3333, 0.6667, 0.4283], ["N", 0.3333, 0.1667, 0.4283], ["N", 0.5, 0.5, 0.4283], ["N", 0.6667, 0.8333, 0.4283], ["N", 0.5, 0.0, 0.4283], ["N", 0.6667, 0.3333, 0.4283], ["N", 0.8333, 0.6667, 0.4283], ["N", 0.8333, 0.1667, 0.4283], ["Ga", 0.0, 0.5, 0.3856], ["Ga", 0.1667, 0.8333, 0.3856], ["Ga", 0.0, 0.0, 0.3856], ["Ga", 0.1667, 0.3333, 0.3856], ["Ga", 0.3333, 0.6667, 0.3856], ["Ga", 0.3333, 0.1667, 0.3856], ["Ga", 0.5, 0.5, 0.3856], ["Ga", 0.6667, 0.8333, 0.3856], ["Ga", 0.5, 0.0, 0.3856], ["Ga", 0.6667, 0.3333, 0.3856], ["Ga", 0.8333, 0.6667, 0.3856], ["Ga", 0.8333, 0.1667, 0.3856], ["N", 0.1667, 0.6667, 0.3716], ["N", 0.3333, 1.0, 0.3716], ["N", 0.1667, 0.1667, 0.3716], ["N", 0.3333, 0.5, 0.3716], ["N", 0.5, 0.8333, 0.3716], ["N", 0.5, 0.3333, 0.3716], ["N", 0.6667, 0.6667, 0.3716], ["N", 0.8333, 1.0, 0.3716], ["N", 0.6667, 0.1667, 0.3716], ["N", 0.8333, 0.5, 0.3716], ["N", 0.0, 0.8333, 0.3716], ["N", 1.0, 0.3333, 0.3716], ["H", 0.3333, 1.0, 0.3494], ["H", 0.1667, 0.1667, 0.3494], ["H", 0.3333, 0.5, 0.3494], ["H", 0.5, 0.8333, 0.3494], ["H", 0.6667, 0.6667, 0.3494], ["H", 0.6667, 0.1667, 0.3494], ["H", 0.8333, 0.5, 0.3494], ["H", 0.0, 0.8333, 0.3494], ["H", 1.0, 0.3333, 0.3494], ["Ga", 0.0031, 0.5008, 0.0034], ["Ga", 0.1669, 0.836, 0.0006], ["Ga", 0.0023, 0.0011, 0.0027], ["Ga", 0.1641, 0.3332, 0.0005], ["Ga", 0.3389, 0.6719, 0.0008], ["Ga", 0.3357, 0.1679, 0.9971], ["Ga", 0.4948, 0.495, 0.9984], ["Ga", 0.6657, 0.8299, 0.9995], ["Ga", 0.5013, 0.999, 0.9994], ["Ga", 0.6781, 0.341, 0.9961], ["Ga", 0.8386, 0.6744, 0.9996], ["Ga", 0.8352, 0.161, 0.002], ["N", 0.17, 0.6702, 0.0142], ["N", 0.3372, 0.0032, 0.0131], ["N", 0.1725, 0.1708, 0.0139], ["N", 0.3309, 0.5001, 0.0137], ["N", 0.5033, 0.8371, 0.015], ["N", 0.5062, 0.3327, 0.0115], ["N", 0.6646, 0.6617, 0.0129], ["N", 0.8314, 0.9944, 0.0151], ["N", 0.6689, 0.1691, 0.0119], ["N", 0.8364, 0.5055, 0.0135], ["N", 0.0023, 0.8354, 0.0158], ["N", 0.9987, 0.3306, 0.0158], ["Ga", 0.1678, 0.6679, 0.0569], ["Ga", 0.3342, 0.0011, 0.056], ["Ga", 0.1685, 0.1677, 0.0565], ["Ga", 0.3333, 0.5, 0.0565], ["Ga", 0.5008, 0.8343, 0.0569], ["Ga", 0.5011, 0.3331, 0.0551], ["Ga", 0.6662, 0.6658, 0.0559], ["Ga", 0.8325, 0.9986, 0.0572], ["Ga", 0.6665, 0.1675, 0.0558], ["Ga", 0.8325, 0.5005, 0.0564], ["Ga", 0.0001, 0.833, 0.0574], ["Ga", 0.0003, 0.3326, 0.0576], ["N", 0.0, 0.5, 0.0706], ["N", 0.1667, 0.8333, 0.0706], ["N", 0.0, 0.0, 0.0706], ["N", 0.1667, 0.3333, 0.0706], ["N", 0.3333, 0.6667, 0.0706], ["N", 0.3333, 0.1667, 0.0706], ["N", 0.5, 0.5, 0.0706], ["N", 0.6667, 0.8333, 0.0706], ["N", 0.5, 0.0, 0.0706], ["N", 0.6667, 0.3333, 0.0706], ["N", 0.8333, 0.6667, 0.0706], ["N", 0.8333, 0.1667, 0.0706], ["Ga", 0.0, 0.5, 0.1134], ["Ga", 0.1667, 0.8333, 0.1134], ["Ga", 0.0, 0.0, 0.1134], ["Ga", 0.1667, 0.3333, 0.1134], ["Ga", 0.3333, 0.6667, 0.1134], ["Ga", 0.3333, 0.1667, 0.1134], ["Ga", 0.5, 0.5, 0.1134], ["Ga", 0.6667, 0.8333, 0.1134], ["Ga", 0.5, 0.0, 0.1134], ["Ga", 0.6667, 0.3333, 0.1134], ["Ga", 0.8333, 0.6667, 0.1134], ["Ga", 0.8333, 0.1667, 0.1134], ["N", 0.1667, 0.6667, 0.1273], ["N", 0.3333, 1.0, 0.1273], ["N", 0.1667, 0.1667, 0.1273], ["N", 0.3333, 0.5, 0.1273], ["N", 0.5, 0.8333, 0.1273], ["N", 0.5, 0.3333, 0.1273], ["N", 0.6667, 0.6667, 0.1273], ["N", 0.8333, 1.0, 0.1273], ["N", 0.6667, 0.1667, 0.1273], ["N", 0.8333, 0.5, 0.1273], ["N", 0.0, 0.8333, 0.1273], ["N", 1.0, 0.3333, 0.1273], ["Ga", 0.1667, 0.6667, 0.17], ["Ga", 0.3333, 1.0, 0.17], ["Ga", 0.1667, 0.1667, 0.17], ["Ga", 0.3333, 0.5, 0.17], ["Ga", 0.5, 0.8333, 0.17], ["Ga", 0.5, 0.3333, 0.17], ["Ga", 0.6667, 0.6667, 0.17], ["Ga", 0.8333, 1.0, 0.17], ["Ga", 0.6667, 0.1667, 0.17], ["Ga", 0.8333, 0.5, 0.17], ["Ga", 0.0, 0.8333, 0.17], ["Ga", 1.0, 0.3333, 0.17], ["N", 0.0, 0.5, 0.184], ["N", 0.1667, 0.8333, 0.184], ["N", 0.0, 0.0, 0.184], ["N", 0.1667, 0.3333, 0.184], ["N", 0.3333, 0.6667, 0.184], ["N", 0.3333, 0.1667, 0.184], ["N", 0.5, 0.5, 0.184], ["N", 0.6667, 0.8333, 0.184], ["N", 0.5, 0.0, 0.184], ["N", 0.6667, 0.3333, 0.184], ["N", 0.8333, 0.6667, 0.184], ["N", 0.8333, 0.1667, 0.184], ["Ga", 0.0, 0.5, 0.2267], ["Ga", 0.1667, 0.8333, 0.2267], ["Ga", 0.0, 0.0, 0.2267], ["Ga", 0.1667, 0.3333, 0.2267], ["Ga", 0.3333, 0.6667, 0.2267], ["Ga", 0.3333, 0.1667, 0.2267], ["Ga", 0.5, 0.5, 0.2267], ["Ga", 0.6667, 0.8333, 0.2267], ["Ga", 0.5, 0.0, 0.2267], ["Ga", 0.6667, 0.3333, 0.2267], ["Ga", 0.8333, 0.6667, 0.2267], ["Ga", 0.8333, 0.1667, 0.2267], ["N", 0.1667, 0.6667, 0.2407], ["N", 0.3333, 1.0, 0.2407], ["N", 0.1667, 0.1667, 0.2407], ["N", 0.3333, 0.5, 0.2407], ["N", 0.5, 0.8333, 0.2407], ["N", 0.5, 0.3333, 0.2407], ["N", 0.6667, 0.6667, 0.2407], ["N", 0.8333, 1.0, 0.2407], ["N", 0.6667, 0.1667, 0.2407], ["N", 0.8333, 0.5, 0.2407], ["N", 0.0, 0.8333, 0.2407], ["N", 1.0, 0.3333, 0.2407], ["H", 0.3333, 1.0, 0.2629], ["H", 0.1667, 0.1667, 0.2629], ["H", 0.3333, 0.5, 0.2629], ["H", 0.5, 0.8333, 0.2629], ["H", 0.6667, 0.6667, 0.2629], ["H", 0.6667, 0.1667, 0.2629], ["H", 0.8333, 0.5, 0.2629], ["H", 0.0, 0.8333, 0.2629], ["H", 1.0, 0.3333, 0.2629], ["O", 0.5345, 0.5275, 0.7392], ["Be", 0.7458, 0.4655, 0.8442], ["Y", 0.6884, 0.1607, 0.9312], ["Be", 0.0767, 0.7673, 0.9053], ["O", 0.8214, 0.2314, 0.8411], ["O", 0.7472, 0.6556, 0.9079], ["O", 0.7972, 0.4844, 0.8774], ["O", 0.3599, 0.2892, 0.816], ["Be", 0.6648, 0.5225, 0.727], ["Be", 0.8199, 0.2991, 0.6609], ["O", 0.2461, 0.5954, 0.6706], ["O", 0.0114, 0.4735, 0.9637], ["O", 0.7563, 0.8816, 0.7391], ["O", 0.5069, 0.7787, 0.7019], ["Y", 0.3853, 0.3075, 0.7646], ["Be", 0.3244, 0.4924, 0.6646], ["O", 0.8582, 0.9273, 0.8815], ["O", 0.0472, 0.6536, 0.6993], ["O", 0.4482, 0.4674, 0.9594], ["Y", 0.065, 0.8565, 0.7237], ["O", 0.0476, 0.0499, 0.7228], ["O", 0.863, 0.1574, 0.9615], ["Y", 0.8351, 0.5286, 0.682], ["O", 0.2742, 0.5845, 0.7307], ["Y", 0.6378, 0.7065, 0.682], ["Y", 0.2081, 0.0507, 0.8155], ["Be", 0.5056, 0.835, 0.9482], ["O", 0.5148, 0.029, 0.7151], ["O", 0.8733, 0.7257, 0.9607], ["Be", 0.4679, 0.2593, 0.8945], ["O", 0.0065, 0.3705, 0.7968], ["O", 0.8957, 0.2812, 0.744], ["Be", 0.1753, 0.6987, 0.6765], ["O", 0.6224, 0.4947, 0.6932], ["Y", 0.7118, 0.0587, 0.7384], ["O", 0.1879, 0.8316, 0.8084], ["Be", 0.9528, 0.5528, 0.8869], ["O", 0.9781, 0.8016, 0.7681], ["O", 0.9834, 0.9333, 0.8259], ["O", 0.0069, 0.0051, 0.9626], ["O", 0.6306, 0.8131, 0.9606], ["Y", 0.1343, 0.5888, 0.8134], ["O", 0.5176, 0.9052, 0.8404], ["O", 0.0782, 0.5156, 0.8848], ["Y", 0.2058, 0.1821, 0.6866], ["O", 0.8438, 0.0784, 0.6989], ["Be", 0.8869, 0.4502, 0.9412], ["Be", 0.298, 0.9224, 0.6716], ["O", 0.516, 0.1536, 0.9022], ["Y", 0.9566, 0.2521, 0.8794], ["O", 0.0376, 0.8841, 0.9142], ["Be", 0.9882, 0.1235, 0.9489], ["O", 0.2679, 0.0038, 0.6972], ["O", 0.4738, 0.575, 0.6482], ["O", 0.2309, 0.7862, 0.9067], ["O", 0.7227, 0.0927, 0.8894], ["Be", 0.9788, 0.3179, 0.9522], ["Y", 0.3272, 0.9938, 0.9311], ["Be", 0.3406, 0.9391, 0.7222], ["O", 0.8665, 0.474, 0.8211], ["O", 0.3064, 0.5058, 0.9064], ["O", 0.0247, 0.9986, 0.6527], ["O", 0.2519, 0.8784, 0.7511], ["Be", 0.5102, 0.2811, 0.8146], ["Y", 0.9, 0.7781, 0.8592], ["O", 0.4157, 0.2678, 0.7166], ["Y", 0.5244, 0.202, 0.6853], ["Be", 0.0208, 0.874, 0.9517], ["Be", 0.9127, 0.2604, 0.7078], ["Be", 0.6309, 0.6535, 0.8226], ["Be", 0.7984, 0.041, 0.6665], ["O", 0.3633, 0.1988, 0.6538], ["O", 0.8041, 0.5375, 0.7343], ["O", 0.738, 0.6094, 0.8329], ["Be", 0.9233, 0.85, 0.6642], ["O", 0.1203, 0.3083, 0.9594], ["O", 0.1804, 0.3578, 0.6508], ["O", 0.9747, 0.4495, 0.6523], ["O", 0.0496, 0.6227, 0.7737], ["O", 0.2018, 0.3161, 0.745], ["O", 0.0516, 0.7159, 0.8709], ["Be", 0.1897, 0.701, 0.8756], ["O", 0.3318, 0.1642, 0.9563], ["O", 0.8188, 0.1661, 0.6486], ["O", 0.6629, 0.707, 0.7911], ["O", 0.1754, 0.3697, 0.8587], ["O", 0.5265, 0.6579, 0.8452], ["O", 0.1928, 0.1034, 0.7723], ["Be", 0.857, 0.6678, 0.9302], ["Be", 0.4783, 0.9039, 0.6916], ["Be", 0.2184, 0.5099, 0.8751], ["O", 0.4467, 0.1085, 0.8161], ["O", 0.3378, 0.4316, 0.695], ["O", 0.5919, 0.3671, 0.7857], ["Be", 0.9764, 0.986, 0.9043], ["O", 0.5031, 0.9858, 0.9572], ["O", 0.9566, 0.1202, 0.7714], ["Y", 0.3846, 0.3942, 0.8569], ["O", 0.0706, 0.3696, 0.7005], ["Y", 0.0391, 0.5131, 0.7352], ["O", 0.5316, 0.4213, 0.8989], ["O", 0.3571, 0.7018, 0.961], ["Be", 0.4239, 0.7225, 0.835], ["O", 0.6951, 0.3345, 0.6508], ["O", 0.0298, 0.1394, 0.9149], ["O", 0.1785, 0.8082, 0.6523], ["O", 0.5162, 0.8076, 0.9137], ["Y", 0.1887, 0.5938, 0.9313], ["O", 0.5719, 0.924, 0.7699], ["O", 0.2823, 0.661, 0.8557], ["Y", 0.6015, 0.1409, 0.8542], ["Y", 0.7976, 0.5569, 0.784], ["Be", 0.6902, 0.5084, 0.8944], ["O", 0.3118, 0.2053, 0.8875], ["Be", 0.2262, 0.424, 0.7201], ["O", 0.7159, 0.889, 0.6529], ["Be", 0.1039, 0.4359, 0.6684], ["O", 0.4665, 0.9901, 0.6585], ["O", 0.8415, 0.6962, 0.6507], ["O", 0.9109, 0.3338, 0.9218], ["Be", 0.9705, 0.2637, 0.772], ["Y", 0.411, 0.9148, 0.7967], ["O", 0.3631, 0.6875, 0.8009], ["O", 0.873, 0.8273, 0.6962], ["Y", 0.6394, 0.8772, 0.8759], ["O", 0.5895, 0.3337, 0.845], ["Be", 0.1199, 0.7901, 0.7765], ["Be", 0.8851, 0.3439, 0.818], ["Y", 0.2772, 0.2988, 0.929], ["Be", 0.881, 0.9612, 0.7147], ["Y", 0.8702, 0.9055, 0.7832], ["Be", 0.099, 0.1509, 0.7526], ["O", 0.9552, 0.6041, 0.9217], ["O", 0.802, 0.3047, 0.695], ["O", 0.1544, 0.8567, 0.9611], ["O", 0.3106, 0.8127, 0.6969], ["Be", 0.4641, 0.4252, 0.7088], ["Y", 0.5462, 0.6308, 0.9284], ["Be", 0.3364, 0.6787, 0.7024], ["Y", 0.5107, 0.7096, 0.7585], ["O", 0.7316, 0.3595, 0.9561]]}, "structure_after_r2scan": {"lattice_angstrom": [[9.567, 5.524, 0.0], [-9.567, 5.524, 0.0], [0.0, 0.0, 45.823]], "sites_fractional": [["Ga", 0.9963, 0.4926, 0.6126], ["Ga", 0.1653, 0.8297, 0.6131], ["Ga", 0.0063, 0.0026, 0.613], ["Ga", 0.1636, 0.3319, 0.6111], ["Ga", 0.3336, 0.6627, 0.6095], ["Ga", 0.3364, 0.1727, 0.6144], ["Ga", 0.4976, 0.5088, 0.6125], ["Ga", 0.6738, 0.8409, 0.6133], ["Ga", 0.4938, 0.999, 0.6167], ["Ga", 0.6662, 0.334, 0.6118], ["Ga", 0.8345, 0.6704, 0.611], ["Ga", 0.83, 0.1642, 0.6092], ["N", 0.1652, 0.6615, 0.599], ["N", 0.332, 0.001, 0.6], ["N", 0.17, 0.1687, 0.5986], ["N", 0.3291, 0.4981, 0.5964], ["N", 0.5, 0.8351, 0.6009], ["N", 0.502, 0.3415, 0.5994], ["N", 0.6673, 0.6719, 0.5984], ["N", 0.8388, 0.0013, 0.5975], ["N", 0.6579, 0.1615, 0.5983], ["N", 0.8347, 0.5019, 0.5984], ["N", 0.0037, 0.8348, 0.598], ["N", 0.9978, 0.3308, 0.5969], ["Ga", 0.1657, 0.6659, 0.5558], ["Ga", 0.3337, 0.0007, 0.5569], ["Ga", 0.1672, 0.1665, 0.556], ["Ga", 0.3328, 0.4992, 0.5546], ["Ga", 0.501, 0.8351, 0.5564], ["Ga", 0.4999, 0.3344, 0.5564], ["Ga", 0.6666, 0.6674, 0.5559], ["Ga", 0.8347, 0.9999, 0.5554], ["Ga", 0.6643, 0.1654, 0.5559], ["Ga", 0.8336, 0.5003, 0.5558], ["Ga", 0.0009, 0.8341, 0.5558], ["Ga", 0.0002, 0.3334, 0.555], ["N", 0.0, 0.5, 0.5417], ["N", 0.1667, 0.8333, 0.5417], ["N", 0.0, 0.0, 0.5417], ["N", 0.1667, 0.3333, 0.5417], ["N", 0.3333, 0.6667, 0.5417], ["N", 0.3333, 0.1667, 0.5417], ["N", 0.5, 0.5, 0.5417], ["N", 0.6667, 0.8333, 0.5417], ["N", 0.5, 0.0, 0.5417], ["N", 0.6667, 0.3333, 0.5417], ["N", 0.8333, 0.6667, 0.5417], ["N", 0.8333, 0.1667, 0.5417], ["Ga", 0.0, 0.5, 0.4989], ["Ga", 0.1667, 0.8333, 0.4989], ["Ga", 0.0, 0.0, 0.4989], ["Ga", 0.1667, 0.3333, 0.4989], ["Ga", 0.3333, 0.6667, 0.4989], ["Ga", 0.3333, 0.1667, 0.4989], ["Ga", 0.5, 0.5, 0.4989], ["Ga", 0.6667, 0.8333, 0.4989], ["Ga", 0.5, 0.0, 0.4989], ["Ga", 0.6667, 0.3333, 0.4989], ["Ga", 0.8333, 0.6667, 0.4989], ["Ga", 0.8333, 0.1667, 0.4989], ["N", 0.1667, 0.6667, 0.485], ["N", 0.3333, 1.0, 0.485], ["N", 0.1667, 0.1667, 0.485], ["N", 0.3333, 0.5, 0.485], ["N", 0.5, 0.8333, 0.485], ["N", 0.5, 0.3333, 0.485], ["N", 0.6667, 0.6667, 0.485], ["N", 0.8333, 1.0, 0.485], ["N", 0.6667, 0.1667, 0.485], ["N", 0.8333, 0.5, 0.485], ["N", 0.0, 0.8333, 0.485], ["N", 1.0, 0.3333, 0.485], ["Ga", 0.1667, 0.6667, 0.4423], ["Ga", 0.3333, 1.0, 0.4423], ["Ga", 0.1667, 0.1667, 0.4423], ["Ga", 0.3333, 0.5, 0.4423], ["Ga", 0.5, 0.8333, 0.4423], ["Ga", 0.5, 0.3333, 0.4423], ["Ga", 0.6667, 0.6667, 0.4423], ["Ga", 0.8333, 1.0, 0.4423], ["Ga", 0.6667, 0.1667, 0.4423], ["Ga", 0.8333, 0.5, 0.4423], ["Ga", 0.0, 0.8333, 0.4423], ["Ga", 1.0, 0.3333, 0.4423], ["N", 0.0, 0.5, 0.4283], ["N", 0.1667, 0.8333, 0.4283], ["N", 0.0, 0.0, 0.4283], ["N", 0.1667, 0.3333, 0.4283], ["N", 0.3333, 0.6667, 0.4283], ["N", 0.3333, 0.1667, 0.4283], ["N", 0.5, 0.5, 0.4283], ["N", 0.6667, 0.8333, 0.4283], ["N", 0.5, 0.0, 0.4283], ["N", 0.6667, 0.3333, 0.4283], ["N", 0.8333, 0.6667, 0.4283], ["N", 0.8333, 0.1667, 0.4283], ["Ga", 0.0, 0.5, 0.3856], ["Ga", 0.1667, 0.8333, 0.3856], ["Ga", 0.0, 0.0, 0.3856], ["Ga", 0.1667, 0.3333, 0.3856], ["Ga", 0.3333, 0.6667, 0.3856], ["Ga", 0.3333, 0.1667, 0.3856], ["Ga", 0.5, 0.5, 0.3856], ["Ga", 0.6667, 0.8333, 0.3856], ["Ga", 0.5, 0.0, 0.3856], ["Ga", 0.6667, 0.3333, 0.3856], ["Ga", 0.8333, 0.6667, 0.3856], ["Ga", 0.8333, 0.1667, 0.3856], ["N", 0.1667, 0.6667, 0.3716], ["N", 0.3333, 1.0, 0.3716], ["N", 0.1667, 0.1667, 0.3716], ["N", 0.3333, 0.5, 0.3716], ["N", 0.5, 0.8333, 0.3716], ["N", 0.5, 0.3333, 0.3716], ["N", 0.6667, 0.6667, 0.3716], ["N", 0.8333, 1.0, 0.3716], ["N", 0.6667, 0.1667, 0.3716], ["N", 0.8333, 0.5, 0.3716], ["N", 0.0, 0.8333, 0.3716], ["N", 1.0, 0.3333, 0.3716], ["H", 0.3333, 1.0, 0.3494], ["H", 0.1667, 0.1667, 0.3494], ["H", 0.3333, 0.5, 0.3494], ["H", 0.5, 0.8333, 0.3494], ["H", 0.6667, 0.6667, 0.3494], ["H", 0.6667, 0.1667, 0.3494], ["H", 0.8333, 0.5, 0.3494], ["H", 0.0, 0.8333, 0.3494], ["H", 1.0, 0.3333, 0.3494], ["Ga", 0.0019, 0.4994, 0.0033], ["Ga", 0.1652, 0.835, 0.0006], ["Ga", 0.0008, 0.9998, 0.0025], ["Ga", 0.1628, 0.3317, 0.0002], ["Ga", 0.3369, 0.6708, 0.0007], ["Ga", 0.3345, 0.1663, 0.9971], ["Ga", 0.4926, 0.4934, 0.9983], ["Ga", 0.6637, 0.8277, 0.9994], ["Ga", 0.5, 0.9974, 0.9994], ["Ga", 0.6766, 0.34, 0.9962], ["Ga", 0.8369, 0.6729, 0.9996], ["Ga", 0.8336, 0.1597, 0.0019], ["N", 0.1684, 0.6692, 0.0142], ["N", 0.336, 0.0018, 0.0131], ["N", 0.1712, 0.1696, 0.0137], ["N", 0.3293, 0.4992, 0.0137], ["N", 0.5019, 0.8357, 0.015], ["N", 0.5046, 0.3315, 0.0116], ["N", 0.663, 0.6599, 0.0129], ["N", 0.83, 0.993, 0.0149], ["N", 0.6677, 0.1679, 0.012], ["N", 0.8356, 0.5044, 0.0134], ["N", 0.0008, 0.8345, 0.0157], ["N", 0.9977, 0.3293, 0.0157], ["Ga", 0.1676, 0.6678, 0.0568], ["Ga", 0.334, 0.0009, 0.056], ["Ga", 0.1683, 0.1676, 0.0564], ["Ga", 0.3329, 0.4999, 0.0564], ["Ga", 0.5006, 0.8342, 0.0569], ["Ga", 0.5009, 0.3329, 0.0551], ["Ga", 0.666, 0.6655, 0.0558], ["Ga", 0.8323, 0.9984, 0.0571], ["Ga", 0.6662, 0.1672, 0.0557], ["Ga", 0.8325, 0.5005, 0.0563], ["Ga", 0.9999, 0.833, 0.0573], ["Ga", 0.0002, 0.3325, 0.0575], ["N", 0.0, 0.5, 0.0706], ["N", 0.1667, 0.8333, 0.0706], ["N", 0.0, 0.0, 0.0706], ["N", 0.1667, 0.3333, 0.0706], ["N", 0.3333, 0.6667, 0.0706], ["N", 0.3333, 0.1667, 0.0706], ["N", 0.5, 0.5, 0.0706], ["N", 0.6667, 0.8333, 0.0706], ["N", 0.5, 0.0, 0.0706], ["N", 0.6667, 0.3333, 0.0706], ["N", 0.8333, 0.6667, 0.0706], ["N", 0.8333, 0.1667, 0.0706], ["Ga", 0.0, 0.5, 0.1134], ["Ga", 0.1667, 0.8333, 0.1134], ["Ga", 0.0, 0.0, 0.1134], ["Ga", 0.1667, 0.3333, 0.1134], ["Ga", 0.3333, 0.6667, 0.1134], ["Ga", 0.3333, 0.1667, 0.1134], ["Ga", 0.5, 0.5, 0.1134], ["Ga", 0.6667, 0.8333, 0.1134], ["Ga", 0.5, 0.0, 0.1134], ["Ga", 0.6667, 0.3333, 0.1134], ["Ga", 0.8333, 0.6667, 0.1134], ["Ga", 0.8333, 0.1667, 0.1134], ["N", 0.1667, 0.6667, 0.1273], ["N", 0.3333, 1.0, 0.1273], ["N", 0.1667, 0.1667, 0.1273], ["N", 0.3333, 0.5, 0.1273], ["N", 0.5, 0.8333, 0.1273], ["N", 0.5, 0.3333, 0.1273], ["N", 0.6667, 0.6667, 0.1273], ["N", 0.8333, 1.0, 0.1273], ["N", 0.6667, 0.1667, 0.1273], ["N", 0.8333, 0.5, 0.1273], ["N", 0.0, 0.8333, 0.1273], ["N", 1.0, 0.3333, 0.1273], ["Ga", 0.1667, 0.6667, 0.17], ["Ga", 0.3333, 1.0, 0.17], ["Ga", 0.1667, 0.1667, 0.17], ["Ga", 0.3333, 0.5, 0.17], ["Ga", 0.5, 0.8333, 0.17], ["Ga", 0.5, 0.3333, 0.17], ["Ga", 0.6667, 0.6667, 0.17], ["Ga", 0.8333, 1.0, 0.17], ["Ga", 0.6667, 0.1667, 0.17], ["Ga", 0.8333, 0.5, 0.17], ["Ga", 0.0, 0.8333, 0.17], ["Ga", 1.0, 0.3333, 0.17], ["N", 0.0, 0.5, 0.184], ["N", 0.1667, 0.8333, 0.184], ["N", 0.0, 0.0, 0.184], ["N", 0.1667, 0.3333, 0.184], ["N", 0.3333, 0.6667, 0.184], ["N", 0.3333, 0.1667, 0.184], ["N", 0.5, 0.5, 0.184], ["N", 0.6667, 0.8333, 0.184], ["N", 0.5, 0.0, 0.184], ["N", 0.6667, 0.3333, 0.184], ["N", 0.8333, 0.6667, 0.184], ["N", 0.8333, 0.1667, 0.184], ["Ga", 0.0, 0.5, 0.2267], ["Ga", 0.1667, 0.8333, 0.2267], ["Ga", 0.0, 0.0, 0.2267], ["Ga", 0.1667, 0.3333, 0.2267], ["Ga", 0.3333, 0.6667, 0.2267], ["Ga", 0.3333, 0.1667, 0.2267], ["Ga", 0.5, 0.5, 0.2267], ["Ga", 0.6667, 0.8333, 0.2267], ["Ga", 0.5, 0.0, 0.2267], ["Ga", 0.6667, 0.3333, 0.2267], ["Ga", 0.8333, 0.6667, 0.2267], ["Ga", 0.8333, 0.1667, 0.2267], ["N", 0.1667, 0.6667, 0.2407], ["N", 0.3333, 1.0, 0.2407], ["N", 0.1667, 0.1667, 0.2407], ["N", 0.3333, 0.5, 0.2407], ["N", 0.5, 0.8333, 0.2407], ["N", 0.5, 0.3333, 0.2407], ["N", 0.6667, 0.6667, 0.2407], ["N", 0.8333, 1.0, 0.2407], ["N", 0.6667, 0.1667, 0.2407], ["N", 0.8333, 0.5, 0.2407], ["N", 0.0, 0.8333, 0.2407], ["N", 1.0, 0.3333, 0.2407], ["H", 0.3333, 1.0, 0.2629], ["H", 0.1667, 0.1667, 0.2629], ["H", 0.3333, 0.5, 0.2629], ["H", 0.5, 0.8333, 0.2629], ["H", 0.6667, 0.6667, 0.2629], ["H", 0.6667, 0.1667, 0.2629], ["H", 0.8333, 0.5, 0.2629], ["H", 0.0, 0.8333, 0.2629], ["H", 1.0, 0.3333, 0.2629], ["O", 0.5322, 0.5237, 0.7394], ["Be", 0.7378, 0.4578, 0.8445], ["Y", 0.6843, 0.1585, 0.931], ["Be", 0.0703, 0.7615, 0.9052], ["O", 0.8138, 0.224, 0.8405], ["O", 0.7399, 0.6473, 0.9079], ["O", 0.7878, 0.4716, 0.878], ["O", 0.353, 0.2834, 0.8156], ["Be", 0.6609, 0.5165, 0.727], ["Be", 0.8177, 0.2954, 0.6615], ["O", 0.241, 0.5913, 0.6706], ["O", 0.0091, 0.4706, 0.9636], ["O", 0.753, 0.881, 0.7394], ["O", 0.501, 0.775, 0.7022], ["Y", 0.3833, 0.3033, 0.7644], ["Be", 0.3215, 0.4899, 0.6646], ["O", 0.8519, 0.9226, 0.8816], ["O", 0.0409, 0.6473, 0.6998], ["O", 0.4438, 0.4636, 0.9594], ["Y", 0.0613, 0.8552, 0.724], ["O", 0.0421, 0.0464, 0.723], ["O", 0.8598, 0.1549, 0.9614], ["Y", 0.8302, 0.5235, 0.6821], ["O", 0.2665, 0.5795, 0.7309], ["Y", 0.632, 0.7024, 0.6825], ["Y", 0.2005, 0.0439, 0.8142], ["Be", 0.5011, 0.8302, 0.9483], ["O", 0.5074, 0.0237, 0.7149], ["O", 0.8697, 0.7221, 0.9606], ["Be", 0.4604, 0.2523, 0.8936], ["O", 0.9989, 0.3644, 0.7966], ["O", 0.8926, 0.2658, 0.7441], ["Be", 0.1679, 0.693, 0.6769], ["O", 0.619, 0.4915, 0.6934], ["Y", 0.7003, 0.0515, 0.7377], ["O", 0.1808, 0.8229, 0.8082], ["Be", 0.9449, 0.5453, 0.887], ["O", 0.9724, 0.7973, 0.7683], ["O", 0.9774, 0.9237, 0.8255], ["O", 0.0028, 0.0017, 0.9624], ["O", 0.6241, 0.8058, 0.9607], ["Y", 0.1278, 0.5827, 0.8131], ["O", 0.511, 0.8977, 0.8403], ["O", 0.0716, 0.5094, 0.8847], ["Y", 0.2005, 0.1809, 0.6871], ["O", 0.8388, 0.0729, 0.6988], ["Be", 0.8836, 0.4468, 0.9413], ["Be", 0.2911, 0.9165, 0.6717], ["O", 0.5102, 0.1483, 0.9017], ["Y", 0.9505, 0.2464, 0.879], ["O", 0.0303, 0.8778, 0.9141], ["Be", 0.9845, 0.1203, 0.9487], ["O", 0.2626, 0.9997, 0.6972], ["O", 0.4701, 0.5731, 0.6482], ["O", 0.2242, 0.7804, 0.9065], ["O", 0.7174, 0.0883, 0.8893], ["Be", 0.9752, 0.3143, 0.9521], ["Y", 0.3228, 0.9892, 0.9308], ["Be", 0.3334, 0.932, 0.7221], ["O", 0.8601, 0.4686, 0.8216], ["O", 0.2998, 0.4987, 0.9059], ["O", 0.019, 0.9957, 0.6532], ["O", 0.2457, 0.8704, 0.7511], ["Be", 0.5023, 0.2742, 0.8148], ["Y", 0.8938, 0.773, 0.8594], ["O", 0.4123, 0.2652, 0.7163], ["Y", 0.5151, 0.1953, 0.685], ["Be", 0.0164, 0.8701, 0.9517], ["Be", 0.9103, 0.25, 0.7078], ["Be", 0.6234, 0.6457, 0.8231], ["Be", 0.796, 0.0362, 0.6663], ["O", 0.3571, 0.1962, 0.6539], ["O", 0.7981, 0.5272, 0.7348], ["O", 0.7306, 0.6025, 0.8339], ["Be", 0.9167, 0.8465, 0.6644], ["O", 0.1173, 0.3048, 0.9592], ["O", 0.1783, 0.3548, 0.6509], ["O", 0.9715, 0.4457, 0.6524], ["O", 0.0399, 0.6147, 0.7735], ["O", 0.2002, 0.3111, 0.7446], ["O", 0.0426, 0.7076, 0.871], ["Be", 0.1806, 0.6924, 0.8754], ["O", 0.329, 0.1599, 0.9564], ["O", 0.8163, 0.1625, 0.6488], ["O", 0.6555, 0.6993, 0.7915], ["O", 0.1678, 0.3645, 0.8579], ["O", 0.5173, 0.6488, 0.8454], ["O", 0.1985, 0.0978, 0.7705], ["Be", 0.851, 0.6621, 0.9302], ["Be", 0.4711, 0.8985, 0.6914], ["Be", 0.2112, 0.504, 0.8745], ["O", 0.4388, 0.1014, 0.8161], ["O", 0.3372, 0.4325, 0.6952], ["O", 0.5873, 0.3606, 0.7861], ["Be", 0.971, 0.9816, 0.9042], ["O", 0.5007, 0.983, 0.9572], ["O", 0.9676, 0.1179, 0.7741], ["Y", 0.3763, 0.388, 0.8565], ["O", 0.0682, 0.3619, 0.7005], ["Y", 0.025, 0.5004, 0.7353], ["O", 0.5222, 0.414, 0.8988], ["O", 0.351, 0.6992, 0.9609], ["Be", 0.4169, 0.7158, 0.8351], ["O", 0.691, 0.3287, 0.6514], ["O", 0.0238, 0.1348, 0.9147], ["O", 0.1716, 0.8027, 0.6525], ["O", 0.5114, 0.8029, 0.9139], ["Y", 0.185, 0.5877, 0.9308], ["O", 0.5649, 0.9174, 0.7698], ["O", 0.2749, 0.6552, 0.8555], ["Y", 0.5947, 0.1349, 0.8541], ["Y", 0.7928, 0.5527, 0.7843], ["Be", 0.6816, 0.4996, 0.8945], ["O", 0.3035, 0.1967, 0.8875], ["Be", 0.2222, 0.4207, 0.7202], ["O", 0.7133, 0.8841, 0.6529], ["Be", 0.0997, 0.4308, 0.6686], ["O", 0.4593, 0.9846, 0.6584], ["O", 0.8376, 0.6927, 0.6509], ["O", 0.9074, 0.3298, 0.9218], ["Be", 0.9673, 0.2541, 0.7728], ["Y", 0.4042, 0.908, 0.7966], ["O", 0.3571, 0.6803, 0.8009], ["O", 0.867, 0.8231, 0.6965], ["Y", 0.6333, 0.8728, 0.8759], ["O", 0.5802, 0.3266, 0.8454], ["Be", 0.1123, 0.7819, 0.7762], ["Be", 0.8782, 0.3385, 0.8178], ["Y", 0.2746, 0.2942, 0.9288], ["Be", 0.876, 0.9577, 0.715], ["Y", 0.8615, 0.8997, 0.7834], ["Be", 0.0993, 0.1462, 0.7529], ["O", 0.9491, 0.5986, 0.9216], ["O", 0.8044, 0.3034, 0.6956], ["O", 0.1512, 0.856, 0.9612], ["O", 0.3039, 0.8076, 0.6969], ["Be", 0.4612, 0.4226, 0.7089], ["Y", 0.5405, 0.6251, 0.9281], ["Be", 0.3296, 0.6738, 0.7027], ["Y", 0.5019, 0.7021, 0.7592], ["O", 0.7294, 0.3575, 0.9562]]}, "definitions": "The barrier for holes is the channel's valence edge less the insulator's, and that for electrons is the insulator's conduction edge less the channel's. By our own rule, the glass's valence edge passes over one filled level for every 20 anions, which in oxides usually puts it 0.2 to 0.7 eV under the highest, and with nitrogen can put it further. Its conduction edge passes over up to as many empty levels that are spread over fewer than ten atoms.", "run_times": ["r²SCAN and HSE06 on the channel's crystal (4 atoms): 11 s on 16 vCPUs (Intel Xeon).", "melt, quench and vibrations of the glass with PET-MAD, 6 runs (121 atoms): 1,148 to 1,803 s each on 4 vCPUs (AMD EPYC, Intel Xeon).", "r²SCAN relaxation of the glass in the DFT code, 6 runs (121 atoms): 194 to 363 s each on 16 vCPUs (Intel Xeon).", "levels of the glass in the DFT code, once with HSE06 and twice with dielectric-dependent PBE0, 6 runs (121 atoms): 228 to 395 s each on 16 vCPUs (Intel Xeon).", "melt and quench of the insulator on the channel with PET-MAD, 10 runs (309 atoms): 752 to 1,524 s each on 16 vCPUs (AMD EPYC, Intel Xeon).", "r²SCAN relaxation of the stack in the DFT code, 10 runs (399 atoms): 554 to 1,122 s each on 16 vCPUs (Intel Xeon)."]}